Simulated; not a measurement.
{"formula": "Co8RuSe8", "space_group": "Fm-3m", "property": "Mössbauer parameters", "of": {"nucleus": "99Ru"}, "method": {"name": "r²SCAN", "program": "dft", "known_error": "In our tests its isomer shifts missed 11 measured ones by 0.06 mm/s on average, of a range of 1.9."}, "notes": ["The parameters are for atoms at rest. Velocities are for the γ ray of 89.4 keV. The coupling is eQVzz, for the excited level's tabulated quadrupole moment Q of +231 mb (Stone, IAEA, INDC(NDS)-0833, 2021).", "The hyperfine field rests on the calculated magnetic order, leaves out its orbital and dipolar parts, which can be as large, and isn't given as a value. In our tests on two oxides, with parallel spins, it was 0.9 and 2.9 times the measured one.", "The isomer shift is against Ru metal, from the density at the nucleus by a straight line that is fitted to the measured shifts of 11 sites. Four of those are complex ions, which we calculated in salts of our own choice. We haven't compared this nucleus's calculated couplings with measured ones.", "The gradients are those of the magnetic state, whose order, uneven filling of the orbitals or slight distortion can give a site a gradient or an asymmetry that the structure's symmetry forbids.", "The remaining notes are on the crystal's structure and ground state.", "r²SCAN can give a metal moments that are too large, or that the real one lacks, and can choose the wrong order.", "r²SCAN puts the magnetic metals Cr, Fe and Co too low in energy beside many of their compounds, so this crystal's energy above the hull may be too high."], "caution": "The crystal's structure or ground state is in some doubt; see the notes after the results.", "values": {"sites": {"Ru": {"isomer_shift_mm_per_s": -0.67, "quadrupole_coupling_mm_per_s": -0.08, "Vzz_1e21_V_per_m2": -1.05, "asymmetry": 0, "Vzz_axis": "along ⟨100⟩ (towards a neighbouring Se)", "contact_hyperfine_field_T": null}}}, "structure": {"cell": {"a": 10.437}, "sites": [["Co", "32f", 0.3782, 0.3782, 0.3782], ["Ru", "4a", 0, 0, 0], ["Se", "8c", 0.25, 0.25, 0.25], ["Se", "24e", 0.2374, 0, 0]], "relaxed_in": "r²SCAN", "starting_structure": "a guess, made by putting other elements into another crystal's structure, and relaxing or resizing it with learned potentials"}, "ground_state": {"method": "r²SCAN", "program": "dft", "energy_above_hull_meV_per_atom": 80, "magnetic_order": "antiferromagnetic", "kind_of_order_is_decided_in_this_method": false}, "notes_on_the_results": {"notes": ["At Ru the calculation gives a contact hyperfine field of zero.", "By Löwdin's projections, Ru's d orbitals hold 7.43 electrons, and dxy + dx²−y² − (dxz + dyz)/2 − dz² is −0.01, with z along the axis of Vzz. These counts move charge from anions to cations, so they compare only between sites with like neighbours, and to about 0.03 electron. A positive imbalance makes Vzz more positive, but uneven p orbitals, which aren't counted, often outweigh it.", "The structure's symmetry would allow no gradient at Ru, but the magnetic order, or a distortion too slight to be shown, breaks that symmetry.", "The remaining notes are on the crystal's structure and ground state.", "The magnetic order is undecided, since the states that were compared may fill their orbitals differently."]}, "run_times": {"this_property": ["r²SCAN single point with electric field gradients, 2 runs (17 atoms, spin-polarised): 82 s (7×7×7 k-mesh) and 2.6 min (9×9×9 k-mesh) on 16 vCPUs (Intel Xeon).", "r²SCAN single point (17 atoms, 7×7×7 k-mesh, spin-polarised): 72 s on 16 vCPUs (AMD EPYC).", "Together these used 82 vCPU-minutes."]}}